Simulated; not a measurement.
{"material": "amorphous Sc₀.₇Zr₀.₃O₁.₆₅ on GaN", "family": "amorphous insulators on GaN and silicon carbide", "design": {"channel": "GaN", "host": "Sc", "guest": "Zr", "share": 0.3, "nitrogen": 0}, "what": "one cell of amorphous Sc₀.₇Zr₀.₃O₁.₆₅", "formula": "Sc28Zr12O66", "method": "Quenched from the melt with the learned potential PET-MAD, which also gave the vibrations, and relaxed with its cell in r²SCAN (our DFT code). The gap with vibrations is from one snapshot, so its difference from the gap at rest is noisy. A gap is at Γ. It passes over one filled level for every 20 anions, and up to as many empty ones that are spread over fewer than ten atoms. The optical permittivity is from r²SCAN in VASP.", "check_against_measurements": {"summary": "Barriers for holes were compared with 18 photoemission values from three groups, mostly of simple oxides on GaN. A change of insulator within one group's values was 0.63 eV off, against 1.03 eV for predicting no change, but among the metal oxides alone it was hardly better than predicting no change. Barriers for electrons failed the same check (1.6 eV off, no better than no change), and oxynitrides, the interface's own dipole and the other properties are unchecked.", "properties": {"barrier for holes": {"bar": "missed, with an error in a change of 0.63 eV, where 0.5 was allowed and predicting no change gives 1.03", "least_change_taken_as_resolved": "0.65 eV"}}, "failed": {"barrier for electrons": "an error in a change of 1.63 eV, against a bar of 0.50 and 1.60 for predicting no change"}}, "known_limit": "Against 12 measured cases on GaN and SiC, ten of this method's conduction edges were within about 0.8 eV, as often high as low. MgO's was about 3 eV too low, and that of an oxide of Al and Ti 1.5 eV too high. So a change in the barrier for electrons between insulators was no better than predicting none.", "caveats": ["By our own rule, a cell is partly crystallised if its cations' strongest Bragg peak is over half a perfect crystal's. Glassy ones have 0.15 to 0.4 of it, and some lie between.", "The hybrid's gaps of these glasses can miss those of real films by about 2 eV either way. Silica's is 9.9 eV against a measured 8.9 (Afanas'ev and Stesmans, 2000), and MgO's barriers on GaN are 2.3 eV for holes and 0.1 for electrons, against a measured 1.2 and 2.8 (Supardan and colleagues, 2019)."], "quench_ps": 13.8, "partly_crystallised": false, "density_g_cm3": 4.27, "optical_permittivity_zz": 4.255, "gap_ev": {"r2scan": 4.068, "hse06": 5.143, "dielectric_dependent_pbe0": 5.768, "dielectric_dependent_pbe0_with_vibrations": 5.468}, "cations": {"Sc": {"anions_around": 6.0, "median_bond_angstrom": 2.109}, "Zr": {"anions_around": 6.667, "median_bond_angstrom": 2.136}}, "largest_force_left_ev_angstrom": 0.058, "structure_from_learned_potential": {"lattice_angstrom": [[11.04, 0.0, 0.0], [0.0, 11.04, 0.0], [0.0, 0.0, 11.04]], "sites_fractional": [["Sc", 0.832, 0.4895, 0.4311], ["O", 0.4584, 0.8869, 0.9041], ["O", 0.5678, 0.9376, 0.6978], ["Sc", 0.8159, 0.8032, 0.4501], ["Zr", 0.7669, 0.3974, 0.9831], ["O", 0.8129, 0.6471, 0.5532], ["O", 0.2524, 0.0904, 0.2381], ["Zr", 0.0364, 0.4833, 0.1637], ["O", 0.5914, 0.4238, 0.9138], ["O", 0.3453, 0.4679, 0.6481], ["O", 0.1365, 0.3813, 0.0461], ["O", 0.7963, 0.9647, 0.7864], ["O", 0.8419, 0.174, 0.6641], ["O", 0.6384, 0.1407, 0.5022], ["Zr", 0.9479, 0.3639, 0.6995], ["Sc", 0.3134, 0.661, 0.2937], ["Zr", 0.3373, 0.9428, 0.3094], ["O", 0.4363, 0.0253, 0.4386], ["Sc", 0.6535, 0.8637, 0.8545], ["Sc", 0.9999, 0.6343, 0.6136], ["O", 0.6681, 0.5519, 0.3521], ["Sc", 0.4769, 0.0825, 0.8059], ["Sc", 0.5847, 0.1246, 0.0907], ["Zr", 0.4561, 0.3882, 0.7887], ["O", 0.1818, 0.149, 0.9945], ["O", 0.2035, 0.8143, 0.34], ["O", 0.3038, 0.0639, 0.7637], ["Sc", 0.1749, 0.4587, 0.434], ["O", 0.134, 0.8955, 0.9398], ["O", 0.8133, 0.7898, 0.2601], ["O", 0.1448, 0.5837, 0.2994], ["O", 0.0741, 0.2341, 0.6595], ["Sc", 0.2521, 0.2169, 0.6862], ["Sc", 0.2543, 0.8928, 0.7777], ["O", 0.2926, 0.8858, 0.1197], ["Zr", 0.4913, 0.8344, 0.5464], ["O", 0.9089, 0.2917, 0.8756], ["O", 0.7229, 0.2153, 0.0157], ["O", 0.0792, 0.6536, 0.0929], ["Sc", 0.0229, 0.2372, 0.0127], ["Sc", 0.743, 0.6182, 0.1982], ["O", 0.3688, 0.6694, 0.1108], ["Sc", 0.154, 0.8442, 0.5222], ["Sc", 0.2149, 0.7361, 0.0157], ["Sc", 0.2317, 0.5678, 0.7509], ["Zr", 0.8686, 0.2058, 0.2617], ["O", 0.7638, 0.0585, 0.2349], ["Sc", 0.6034, 0.3778, 0.2883], ["O", 0.9057, 0.3357, 0.1254], ["O", 0.5563, 0.1984, 0.2618], ["Zr", 0.1401, 0.0054, 0.0958], ["Sc", 0.4731, 0.5176, 0.5261], ["Sc", 0.6135, 0.0389, 0.3503], ["O", 0.653, 0.8964, 0.4684], ["Sc", 0.7199, 0.0195, 0.6179], ["O", 0.3208, 0.8585, 0.6087], ["O", 0.8612, 0.8152, 0.9754], ["O", 0.0133, 0.8974, 0.1761], ["O", 0.0974, 0.3565, 0.3034], ["O", 0.29, 0.3119, 0.834], ["O", 0.6377, 0.1756, 0.7708], ["O", 0.1741, 0.6648, 0.5981], ["O", 0.7732, 0.3344, 0.3433], ["O", 0.3495, 0.5247, 0.3974], ["O", 0.9619, 0.7325, 0.771], ["O", 0.383, 0.5244, 0.8884], ["O", 0.9422, 0.0555, 0.9652], ["O", 0.7977, 0.4071, 0.597], ["O", 0.9096, 0.5702, 0.2825], ["Sc", 0.7027, 0.5778, 0.6848], ["O", 0.4564, 0.1676, 0.9711], ["O", 0.4416, 0.2276, 0.6581], ["Zr", 0.4918, 0.5292, 0.0405], ["Zr", 0.9692, 0.9025, 0.8442], ["O", 0.4323, 0.7839, 0.3717], ["O", 0.6008, 0.6955, 0.0859], ["O", 0.0078, 0.4714, 0.5203], ["O", 0.6548, 0.4596, 0.1293], ["O", 0.5365, 0.3584, 0.4584], ["O", 0.9983, 0.7619, 0.4563], ["O", 0.8585, 0.5493, 0.05], ["O", 0.0832, 0.938, 0.6935], ["O", 0.8124, 0.489, 0.8154], ["O", 0.2493, 0.7195, 0.8434], ["Sc", 0.0264, 0.7374, 0.2735], ["Sc", 0.6679, 0.281, 0.6136], ["O", 0.8683, 0.9534, 0.5387], ["O", 0.9613, 0.1733, 0.4156], ["O", 0.6974, 0.6974, 0.8208], ["O", 0.6531, 0.9516, 0.0241], ["Sc", 0.8352, 0.9164, 0.1243], ["O", 0.582, 0.4428, 0.6683], ["Sc", 0.8624, 0.65, 0.898], ["Sc", 0.7992, 0.1401, 0.8583], ["Zr", 0.4858, 0.8393, 0.0757], ["Sc", 0.3007, 0.2865, 0.0153], ["O", 0.4101, 0.3979, 0.1247], ["O", 0.5477, 0.6722, 0.5959], ["O", 0.2614, 0.266, 0.4716], ["O", 0.5019, 0.9669, 0.2083], ["Sc", 0.4406, 0.2093, 0.475], ["O", 0.1468, 0.0285, 0.4678], ["O", 0.0315, 0.1442, 0.1855], ["Zr", 0.1385, 0.1793, 0.3546], ["Sc", 0.9915, 0.0805, 0.5769], ["O", 0.0602, 0.4992, 0.7512]]}, "structure_after_r2scan": {"lattice_angstrom": [[10.992, 0.182, -0.163], [0.182, 11.083, 0.064], [-0.163, 0.064, 10.888]], "sites_fractional": [["Sc", 0.8513, 0.4966, 0.4359], ["O", 0.4782, 0.8547, 0.9061], ["O", 0.5718, 0.9333, 0.6842], ["Sc", 0.8307, 0.8073, 0.4509], ["Zr", 0.7624, 0.4029, 0.9848], ["O", 0.8282, 0.6547, 0.5612], ["O", 0.2527, 0.1153, 0.181], ["Zr", 0.0318, 0.4892, 0.1385], ["O", 0.5861, 0.4343, 0.9287], ["O", 0.3525, 0.481, 0.7236], ["O", 0.1197, 0.3625, 0.0269], ["O", 0.804, 0.9631, 0.7712], ["O", 0.8212, 0.1728, 0.6504], ["O", 0.6211, 0.141, 0.5015], ["Zr", 0.9496, 0.3845, 0.7111], ["Sc", 0.3304, 0.644, 0.2984], ["Zr", 0.3178, 0.9474, 0.2993], ["O", 0.4352, 0.0309, 0.4147], ["Sc", 0.6732, 0.856, 0.8557], ["Sc", 0.015, 0.6556, 0.6313], ["O", 0.6932, 0.5665, 0.3581], ["Sc", 0.4856, 0.0582, 0.8055], ["Sc", 0.5862, 0.1326, 0.0753], ["Zr", 0.4615, 0.3462, 0.8157], ["O", 0.1583, 0.1405, 0.9388], ["O", 0.2134, 0.8017, 0.3501], ["O", 0.3154, 0.0088, 0.7955], ["Sc", 0.171, 0.424, 0.4496], ["O", 0.1425, 0.8739, 0.9138], ["O", 0.8471, 0.793, 0.265], ["O", 0.1623, 0.6158, 0.2083], ["O", 0.0662, 0.2542, 0.6546], ["Sc", 0.2147, 0.1578, 0.7454], ["Sc", 0.2914, 0.8278, 0.7844], ["O", 0.2894, 0.8907, 0.1142], ["Zr", 0.5015, 0.8281, 0.5269], ["O", 0.89, 0.2822, 0.8659], ["O", 0.7431, 0.2167, 0.0328], ["O", 0.0623, 0.6061, 0.9906], ["Sc", 0.9995, 0.2256, 0.004], ["Sc", 0.7555, 0.6301, 0.2018], ["O", 0.3707, 0.6775, 0.1097], ["Sc", 0.1593, 0.874, 0.5234], ["Sc", 0.1915, 0.722, 0.0363], ["Sc", 0.2208, 0.5018, 0.8579], ["Zr", 0.8244, 0.2162, 0.2428], ["O", 0.7669, 0.0408, 0.2259], ["Sc", 0.6025, 0.4025, 0.3156], ["O", 0.9068, 0.3387, 0.1281], ["O", 0.6092, 0.2168, 0.247], ["Zr", 0.1373, 0.9994, 0.0572], ["Sc", 0.4429, 0.5108, 0.5738], ["Sc", 0.6086, 0.0443, 0.3362], ["O", 0.6623, 0.8979, 0.4559], ["Sc", 0.7208, 0.0139, 0.6032], ["O", 0.3359, 0.8481, 0.5925], ["O", 0.8096, 0.8126, 0.9938], ["O", 0.0466, 0.8554, 0.1403], ["O", 0.1152, 0.3717, 0.283], ["O", 0.265, 0.3087, 0.8334], ["O", 0.6189, 0.2076, 0.7713], ["O", 0.1348, 0.7864, 0.6836], ["O", 0.7768, 0.3382, 0.3687], ["O", 0.2972, 0.5477, 0.454], ["O", 0.9339, 0.749, 0.7689], ["O", 0.3619, 0.4335, 0.989], ["O", 0.9504, 0.0283, 0.9512], ["O", 0.7992, 0.4189, 0.6012], ["O", 0.9368, 0.5717, 0.2847], ["Sc", 0.7016, 0.5755, 0.6824], ["O", 0.4506, 0.1939, 0.9575], ["O", 0.3997, 0.1959, 0.6801], ["Zr", 0.4956, 0.5317, 0.075], ["Zr", 0.9956, 0.9122, 0.7921], ["O", 0.4414, 0.7953, 0.3427], ["O", 0.6024, 0.6938, 0.1014], ["O", 0.0199, 0.4852, 0.5302], ["O", 0.6623, 0.4551, 0.1443], ["O", 0.5116, 0.3577, 0.4768], ["O", 0.018, 0.7622, 0.4689], ["O", 0.8503, 0.5509, 0.0607], ["O", 0.0864, 0.0176, 0.67], ["O", 0.8234, 0.4954, 0.826], ["O", 0.278, 0.6715, 0.8823], ["Sc", 0.0419, 0.7354, 0.2879], ["Sc", 0.6696, 0.29, 0.6034], ["O", 0.8822, 0.9619, 0.5302], ["O", 0.9632, 0.182, 0.382], ["O", 0.696, 0.6882, 0.8169], ["O", 0.6398, 0.0243, 0.9377], ["Sc", 0.8695, 0.9208, 0.1207], ["O", 0.5789, 0.433, 0.6879], ["Sc", 0.873, 0.6559, 0.9096], ["Sc", 0.7756, 0.1291, 0.8554], ["Zr", 0.4751, 0.8288, 0.0833], ["Sc", 0.2805, 0.2645, 0.0131], ["O", 0.4473, 0.4941, 0.2461], ["O", 0.5443, 0.6611, 0.5829], ["O", 0.2514, 0.2563, 0.4493], ["O", 0.5128, 0.985, 0.1779], ["Sc", 0.4236, 0.1977, 0.4999], ["O", 0.1775, 0.0247, 0.404], ["O", 0.0141, 0.1158, 0.1601], ["Zr", 0.1331, 0.1852, 0.3101], ["Sc", 0.9691, 0.1221, 0.5593], ["O", 0.063, 0.5137, 0.7579]]}, "run_times": ["r²SCAN and HSE06 on the channel's crystal in our DFT code (4 atoms): 11 s on 16 vCPUs (Intel Xeon).", "melt, quench and vibrations of the glass with PET-MAD, 6 runs (106 atoms): 1,448 to 1,593 s each on 4 vCPUs (AMD EPYC, Intel Xeon).", "r²SCAN relaxation of the glass in our DFT code, 6 runs (106 atoms): 140 to 406 s each on 16 vCPUs (AMD EPYC, Intel Xeon).", "levels of the glass in our DFT code, once with HSE06 and twice with dielectric-dependent PBE0, 6 runs (106 atoms): 230 to 471 s each on 16 vCPUs (AMD EPYC, Intel Xeon).", "melt and quench of the insulator on the channel with PET-MAD, 10 runs (283 atoms): 619 to 1,428 s each on 16 vCPUs (AMD EPYC, Intel Xeon).", "r²SCAN relaxation of the stack in our DFT code, 10 runs (373 atoms): 286 to 823 s each on 16 vCPUs (AMD EPYC, Intel Xeon)."]}